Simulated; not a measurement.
{"formula": "AuSnTe", "space_group": "Pca2_1", "property": "Bader charges", "method": {"name": "r²SCAN+rVV10, with Bader's analysis of the density", "program": "our DFT code", "known_error": "In our tests on over 100 crystals, our DFT code's and VASP's mean charges of an element differed by 0.01 e in the median, and by about 0.3 e at most, in perchlorates, where our DFT code's match a calculation with all the electrons."}, "notes": ["A Bader charge is not an oxidation state: in a salt it's usually smaller, and in an alloy it also counts how the atoms share the space.", "Our own script averages the atoms' charges, and gives any maximum of the density on a bond between two like atoms of a non-metal or metalloid to those atoms.", "Electrons between the atoms, as in an electride, count as an atom's unless the density has a maximum there.", "The values leave out spin–orbit coupling."], "structure": {"cell": {"a": 6.75, "b": 6.772, "c": 6.774}, "sites": [["Au", "4a", 0.0081, 0.2401, 0], ["Sn", "4a", 0.1202, 0.1235, 0.3745], ["Te", "4a", 0.128, 0.6273, 0.1231]], "relaxed_in": "r²SCAN+rVV10", "starting_structure": "a calculated one from the Alexandria database"}, "values": {"mean_charges_e": {"Au": -0.6, "Sn": 0.76, "Te": -0.16}, "mean_basin_volumes_Å3": {"Au": 24.3, "Sn": 23.0, "Te": 30.1}}, "ground_state": {"method": "r²SCAN+rVV10", "program": "our DFT code", "energy_above_hull_meV_per_atom": 19, "magnetic_order": "none"}, "notes_on_the_results": {"notes": ["The remaining notes are on the crystal's structure and ground state.", "The crystal lies 19 meV per atom above another structure of this formula, one built by analogy with a form of PtSnTe, in space group P2_13."]}, "run_times": {"this_property": ["Our DFT code, r²SCAN+rVV10 single point with Bader charges (12 atoms, 288 k-points): 26 s on 16 vCPUs (AMD EPYC)."]}}